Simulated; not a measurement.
{"formula": "ThSc3Ru4", "space_group": "R-3m", "property": "electric field gradients and quadrupole couplings", "method": {"name": "r²SCAN", "program": "dft", "known_error": "In our tests on 74 crystals, 83 quadrupole couplings of various elements lay typically 10% from the measured ones, and within 25% four times in five, though small ones can be far off."}, "notes": ["The gradients are for atoms at rest. Vzz is the tensor's principal value of largest size. A coupling is the size of eQVzz/h, for the isotope's tabulated quadrupole moment Q (Stone, IAEA, INDC(NDS)-0833, 2021). A site's number counts its element's sites in the structure's order.", "Spin–orbit coupling is left out, which can move the gradients at and beside Th. In our tests it moved some heavy elements' by next to nothing, and Bi's in Bi₂Se₃ by over half.", "We haven't compared a gradient at Th with measurement, so the known error doesn't cover it."], "caution": "Some of these results are doubtful; see the notes after them.", "structure": {"cell": {"a": 4.633, "c": 22.715}, "sites": [["Th", "3a", 0, 0, 0], ["Sc", "3b", 0, 0, 0.5], ["Sc", "6c", 0, 0, 0.243], ["Ru", "6c", 0, 0, 0.125], ["Ru", "6c", 0, 0, 0.3758]], "relaxed_in": "r²SCAN", "starting_structure": "a calculated one from the Alexandria database"}, "values": {"sites": {"Th": {"Vzz_1e21_V_per_m2": -2.23, "asymmetry": 0.0, "isotope": "229Th", "quadrupole_coupling_size_MHz": 168, "highest_NQR_line_MHz": 50.3}, "Sc1": {"Vzz_1e21_V_per_m2": -0.31, "asymmetry": 0.0, "Vzz_axis": "along c (towards a neighbouring Ru)", "isotope": "45Sc", "quadrupole_coupling_size_MHz": 1.65, "highest_NQR_line_MHz": 0.354}, "Sc2": {"Vzz_1e21_V_per_m2": 0.44, "asymmetry": 0.0, "Vzz_axis": "along c (towards a neighbouring Ru)", "isotope": "45Sc", "quadrupole_coupling_size_MHz": 2.36, "highest_NQR_line_MHz": 0.506}, "Ru1": {"Vzz_1e21_V_per_m2": 5.84, "asymmetry": 0.0, "isotope": "101Ru", "quadrupole_coupling_size_MHz": 64.9, "highest_NQR_line_MHz": 19.5}, "Ru2": {"Vzz_1e21_V_per_m2": -4.12, "asymmetry": 0.0, "isotope": "101Ru", "quadrupole_coupling_size_MHz": 45.8, "highest_NQR_line_MHz": 13.7}}}, "ground_state": {"method": "r²SCAN", "program": "dft", "energy_above_hull_meV_per_atom": 0, "magnetic_order": "none"}, "notes_on_the_results": {"notes": ["At Th, Ru1 and Ru2, a coarser mesh of k-points may change the gradient by up to a quarter, or by 0.04 × 10²¹ V/m² where it is small."]}, "run_times": {"this_property": ["r²SCAN single point with electric field gradients (8 atoms, 2,916 k-points): 16 s on 16 vCPUs (Intel Xeon).", "r²SCAN single point with electric field gradients (8 atoms, 1,372 k-points): 33 s on 4 vCPUs (Intel Xeon).", "Together these used 6.5 vCPU-minutes."]}}